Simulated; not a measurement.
{"formula": "Zr10RhSb5", "space_group": "I422", "property": "plasma frequency and Fermi velocity", "method": {"name": "r²SCAN", "program": "The DFT code and BoltzTraP2 26.3.1", "known_error": "In our tests on 28 metals, its plasma frequencies missed the measured ones by 13% in the median and were mostly too high, most of all in the magnets Fe and FeSn, at 1.7 and 2.6 times the measured."}, "notes": ["BoltzTraP2 interpolated the bands from 210 irreducible k-points. The sums over the Fermi surface are at 300 K, without spin–orbit coupling. The plasma frequency is Drude's, unscreened. All electrons are taken to have one mean free path λ, which isn't calculated. Correlations that make electrons heavier are left out."], "values": {"plasma_frequency_eV": 2.04, "rms_fermi_velocity_1e5_m_per_s": 2.32, "resistivity_times_mean_free_path_1e-16_ohm_m2": 30.9, "lowest_plasma_frequency_eV": 1.36, "highest_plasma_frequency_eV": 2.95, "resistivity_times_mean_free_path_along_best_axis_1e-16_ohm_m2": 16.4, "resistivity_times_mean_free_path_along_worst_axis_1e-16_ohm_m2": 55.2}, "structure": {"cell": {"a": 11.167, "c": 5.575}, "sites": [["Zr", "4c", 0, 0.5, 0], ["Zr", "16k", 0.077, 0.2166, 0.7545], ["Rh", "2a", 0, 0, 0], ["Sb", "2b", 0, 0, 0.5], ["Sb", "8j", 0.3369, 0.8369, 0.25]], "relaxed_in": "r²SCAN", "starting_structure": "a calculated one, made by putting other elements into a structure from the Materials Project or the Crystallography Open Database and relaxing it with the learned potential PET-OMat"}, "ground_state": {"method": "r²SCAN", "program": "dft", "energy_above_hull_meV_per_atom": 11, "magnetic_order": "none"}, "notes_on_the_results": {"notes": ["The plasma frequency is 1.36 eV in the ab plane and 2.95 along c, with a root mean square of 2.04. On their own k-mesh, these sums have 0.64 states per eV and atom at the Fermi level.", "The resistivity times λ is 55.2 × 10⁻¹⁶ Ω m² in the ab plane and 16.4 along c, with a harmonic mean of 30.9."]}, "run_times": {"this_property": ["r²SCAN single point with band energies, 5 runs (16 atoms, 160 k-points): from 26 s (bands at 42 k-points) to 2.6 min (bands at 320 k-points) on 16 vCPUs (Intel Xeon), summing to 6.8 min.", "BoltzTraP2, band interpolation and Boltzmann transport, 3 runs (16 atoms, 10 bands): from 4 s (42 irreducible k-points) to 5 s (78 irreducible k-points) on 4 vCPUs (AMD EPYC), summing to 13 s.", "Together these used 1.8 vCPU-hours."]}}